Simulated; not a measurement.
{"layers_of": "SiH3", "formula": "SiH3", "series": "Only the coverage changes.", "face": "IrSi(011)", "about": "Part of a network of reactions for the thermal atomic layer deposition of IrSi on itself. The slab was cut from the crystal at rev-vdW-DF2's lattice (a = 5.556, b = 3.295, c = 6.265 Å), and is 7.4 Å thick, with its lowest 50% of atoms held and Si outermost. In rev-vdW-DF2 it had the lowest surface energy, by only 1 to 3%, of 38 endings of 9 low-index faces that aren't polar, each in its smallest cell, at chemical potentials midway between those of the film's equilibria with its two neighbouring solids. In rev-vdW-DF2's tests of this slab with Cl, CO and an adatom, a finer k-mesh than the energies' moved an energy of adsorption by up to 0.03 eV (1.6%), and more held layers by 0.07 eV (4.1%), where the percentages are of those energies' mean size.", "method": "Plane-wave PAW DFT in our DFT code. rev-vdW-DF2 made the structures and vibrations, from starts that learned potentials proposed, and r²SCAN+rVV10, optB88-vdW and RPBE are single points on those structures. optB88-vdW is close kin to rev-vdW-DF2, so their agreement shows little. RPBE has no dispersion, so it binds large fragments too weakly, to the slab and to each other. A star marks what is adsorbed. Energies are electronic, with no zero-point energy unless they say so. PET-MAD ran with D3 dispersion. The slab is Ir48Si48, with its lowest 48 atoms held, in a cell of 1.57 nm² by 25 Å, with a dipole correction. Its k-mesh is 2×2 shifted for structures and 2×2 shifted for energies, which are extrapolated from a Gaussian smearing of 0.2 eV. Each energy had a search for lower electronic states. rev-vdW-DF2's also tested for a magnet, and the other methods have spin only where it found one. Each layer is the lowest that was found with every copy whole and touching the slab, and with no atom of the slab over about 1.8 Å from its site. It has to repeat with the cell, so an order that doesn't fit is missed. Copies may not come within bonding distance, of about 1.25 single bonds, except by metal, Si or B atoms, or as bare P. Nothing here tests a layer against breaking up, or against a compound of the film.", "known_errors": ["Against 9 binding energies of H, O and small molecules on Ru, Rh and Ir, derived from measurements, the mean absolute error was 0.33 eV (29% of the mean size) in rev-vdW-DF2, 0.49 (43%) in r²SCAN+rVV10, 0.33 (29%) in optB88-vdW and 0.29 (25%) in RPBE. In rev-vdW-DF2, all of them were too strong. RPBE's error is mostly that of NH₃ and two alkanes, which it binds too weakly or not at all. In rev-vdW-DF2, 7 differences between them of over 0.2 eV (0.61 on average) were 25% off, and 100% had the right sign. So rev-vdW-DF2 missed our pass mark (0.2 eV and 25%, with differences under 50% off and 85% right in sign). Trends between faces are barely tested. No measured case had a halogen, a precursor or a large ligand, or was on Mo or a compound.", "Against the 7 densest layers seen in vacuum on Ru and Rh, the mean absolute error was 0.10 of a layer (17% of the mean size) in rev-vdW-DF2, 0.14 (23%) in r²SCAN+rVV10, 0.10 (17%) in optB88-vdW and 0.08 (14%) in RPBE. Ours end where one more molecule binds by under 30 kT, partly at assumed temperatures, and Cl's and Br's were 56% and 31% too dense in rev-vdW-DF2, though slow sticking may limit the measured ones. Against 2 measured falls of binding with coverage on Ru, the mean absolute error was 0.18 eV (41% of the mean size) in rev-vdW-DF2, 0.15 (34%) in r²SCAN+rVV10, 0.18 (40%) in optB88-vdW and 0.07 (16%) in RPBE. So rev-vdW-DF2 met our pass mark (20% in the layers, and 0.2 eV and 50% in the falls). No measured case was of a large ligand, or on Mo or a compound.", "For 42 random fragments and faces, a search twice as long from another seed differed by 0.010 eV a copy on average over 216 counts (4% of their mean change with coverage), and 0.24 at worst, where no atom of the slab had moved by over 0.8 Å. Where one had, it was 0.037 eV a copy on average over 69 counts (11% of their mean change with coverage), and 0.23 at worst.", "In 54 random cases with no spin in the narrower cells, VASP's r²SCAN+rVV10 gave the changes in a copy's mean energy with coverage within 0.011 eV of this program's on average (2.4% of their mean size), and 0.05 eV at worst."], "search": "At each count the learned potential PET-MAD began 64 to 128 relaxations, of ordered and random arrangements and of changes to the lowest. Another learned potential also ranked the lowest, with short anneals. DFT relaxed up to 7 of each count, and a lower one may exist.", "reaction": "SiH4(g) → SiH3* + 0.5 H2(g)", "how_to_read": "A further copy's energy is the mean for those added since the row before. Structures have z from the clean slab's highest atom, and leave out H. Distances between copies leave out H. Only the last listed copy vibrates, with everything else still, and it needn't be a typical one.", "clean_face_in_rev-vdW-DF2": {"sides_Å": [[13.18, 0.0], [-5.57, 11.94]], "repeats_of_its_smallest_cell": 4, "work_function_eV": 4.95, "highest_atoms_Å": "Si 3.93 8.14 -1.54; Si -0.75 11.13 -1.54; Si 8.62 5.16 -1.54; Si 0.13 2.17 -1.54; Si 5.28 11.49 -1.54; Si 6.16 2.53 -1.54; Si -3.21 8.50 -1.54; Si 1.47 5.52 -1.54; Ir 6.87 0.32 -0.82; Ir 2.18 3.30 -0.82; Ir 5.99 9.27 -0.82; Ir -2.50 6.29 -0.82; Ir 1.63 7.85 -0.82; Ir -3.06 10.84 -0.82; Ir 6.31 4.87 -0.82; Ir 11.00 1.88 -0.82; Ir 7.51 11.87 -0.60; Ir 8.39 2.92 -0.60; Ir -0.98 8.88 -0.60; Ir 3.71 5.90 -0.60; Ir 3.34 10.33 -0.60; Ir 4.22 1.38 -0.60; Ir 8.02 7.35 -0.60; Ir -0.47 4.36 -0.60; Si 1.00 10.04 0.00; Si 1.89 1.09 0.00; Si 5.69 7.06 0.00; Si 10.38 4.07 0.00; Si 9.12 0.68 0.00; Si 4.43 3.66 0.00; Si 8.24 9.63 0.00; Si -0.25 6.65 0.00"}, "layers": [{"copies": 1, "per_nm²": 0.6, "each_further_copy_eV": {"rev-vdW-DF2": -1.43, "r²SCAN+rVV10": -1.68, "optB88-vdW": -1.28, "RPBE": -0.91, "range": "0.77 eV, 58% of their mean size (0.40 eV without RPBE)", "signs": "agree"}, "in_rev-vdW-DF2": {"copies_by_their_bonds": {"H to 1 Ir; Si to 2 Ir": 1}, "bonds_to_the_slab_Å": {"H–Ir": "1.72", "Si–Ir": "2.36 to 2.45"}, "mean_bader_charge_e": 0.49, "work_function_eV": 4.83, "largest_move_of_a_slab_atom_Å": 0.34, "the_last_copy's_wavenumbers_cm-1": "90 214 331 392 512 599 644 885 932 1643 2076 2140", "structure_Å": "Si 2.35 7.00 1.44"}}, {"copies": 4, "per_nm²": 2.5, "each_further_copy_eV": {"rev-vdW-DF2": -1.4, "r²SCAN+rVV10": -1.59, "optB88-vdW": -1.27, "RPBE": -0.85, "range": "0.74 eV, 58% of their mean size (0.32 eV without RPBE)", "signs": "agree"}, "mean_of_all_copies_eV": {"rev-vdW-DF2": -1.41, "r²SCAN+rVV10": -1.61, "optB88-vdW": -1.27, "RPBE": -0.87}, "in_rev-vdW-DF2": {"copies_by_their_bonds": {"H to 1 Ir; Si to 2 Ir": 4}, "bonds_to_the_slab_Å": {"H–Ir": "1.73", "Si–Ir": "2.37 to 2.46"}, "to_the_nearest_other_copy_Å": "5.55 to 5.56", "mean_bader_charge_e": 0.44, "work_function_eV": 4.58, "largest_move_of_a_slab_atom_Å": 0.36, "the_last_copy's_wavenumbers_cm-1": "98 213 326 420 505 610 650 896 927 1613 2052 2133", "structure_Å": "Si -2.32 10.00 1.43; Si 11.74 1.05 1.43; Si 7.05 4.03 1.43; Si 2.36 7.02 1.43"}}, {"copies": 6, "per_nm²": 3.8, "each_further_copy_eV": {"rev-vdW-DF2": -1.14, "r²SCAN+rVV10": -1.29, "optB88-vdW": -1.01, "RPBE": -0.48, "range": "0.81 eV, 83% of their mean size (0.28 eV without RPBE)", "signs": "agree"}, "mean_of_all_copies_eV": {"rev-vdW-DF2": -1.32, "r²SCAN+rVV10": -1.51, "optB88-vdW": -1.19, "RPBE": -0.74}, "in_rev-vdW-DF2": {"copies_by_their_bonds": {"H to 1 Ir; Si to 2 Ir": 3, "H to 1 Ir; Si to 2 Ir and 1 Si": 3}, "bonds_to_the_slab_Å": {"H–Ir": "1.70 to 1.75", "Si–Ir": "2.37 to 2.49", "Si–Si": "2.85 to 2.87"}, "to_the_nearest_other_copy_Å": "3.89 to 3.98", "mean_bader_charge_e": 0.42, "work_function_eV": 4.43, "largest_move_of_a_slab_atom_Å": 0.5, "the_last_copy_is_bonded": "H to 1 Ir; Si to 2 Ir and 1 Si", "the_last_copy's_wavenumbers_cm-1": "185 223 321 412 506 599 606 744 940 1692 2012 2149", "structure_Å": "Si -2.13 10.31 1.46; Si 11.91 1.33 1.43; Si 6.88 3.89 1.38; Si 2.23 6.88 1.42; Si -3.49 6.58 1.47; Si 5.09 9.52 1.42"}}, {"copies": 8, "per_nm²": 5.1, "each_further_copy_eV": {"rev-vdW-DF2": -1.03, "r²SCAN+rVV10": -1.27, "optB88-vdW": -1.0, "RPBE": -0.39, "range": "0.88 eV, 95% of their mean size (0.27 eV without RPBE)", "signs": "agree"}, "mean_of_all_copies_eV": {"rev-vdW-DF2": -1.25, "r²SCAN+rVV10": -1.45, "optB88-vdW": -1.14, "RPBE": -0.65}, "in_rev-vdW-DF2": {"copies_by_their_bonds": {"H to 1 Ir; Si to 2 Ir": 4, "H to 1 Si; Si to 1 Ir and 1 Si": 4}, "bonds_to_the_slab_Å": {"H–Ir": "1.76", "H–Si": "1.67", "Si–Ir": "2.33 to 2.48", "Si–Si": "2.58"}, "to_the_nearest_other_copy_Å": "3.56 to 3.57", "mean_bader_charge_e": 0.23, "work_function_eV": 4.29, "largest_move_of_a_slab_atom_Å": 0.37, "the_last_copy_is_bonded": "H to 1 Si; Si to 1 Ir and 1 Si", "the_last_copy's_wavenumbers_cm-1": "129 204 335 448 516 601 789 900 1171 1426 2098 2148", "structure_Å": "Si 4.73 9.46 1.47; Si 0.93 3.49 1.47; Si 5.62 0.51 1.47; Si 9.42 6.48 1.47; Si 1.79 7.46 1.57; Si 11.16 1.49 1.57; Si -2.90 10.44 1.57; Si 6.47 4.47 1.57"}}, {"copies": 9, "per_nm²": 5.7, "each_further_copy_eV": {"rev-vdW-DF2": -0.07, "r²SCAN+rVV10": -0.07, "optB88-vdW": -0.04, "RPBE": 0.56, "range": "0.63 eV, 341% of their mean size (0.03 eV without RPBE)", "signs": "differ, but only by RPBE's"}, "mean_of_all_copies_eV": {"rev-vdW-DF2": -1.11, "r²SCAN+rVV10": -1.29, "optB88-vdW": -1.02, "RPBE": -0.52}, "in_rev-vdW-DF2": {"copies_by_their_bonds": {"H to 1 Si; Si to 1 Ir and 1 Si": 4, "H to 1 Ir; Si to 2 Ir and 1 Si": 2, "H to 1 Ir; Si to 2 Ir": 2, "Si to 1 Si": 1}, "bonds_to_the_slab_Å": {"H–Ir": "1.70 to 1.75", "H–Si": "1.66 to 1.73", "Si–Ir": "2.32 to 2.48", "Si–Si": "2.40 to 2.93"}, "to_the_nearest_other_copy_Å": "3.13 to 3.85", "mean_bader_charge_e": 0.23, "work_function_eV": 4.38, "largest_move_of_a_slab_atom_Å": 0.51, "the_last_copy_is_bonded": "H to 1 Ir; Si to 2 Ir", "the_last_copy's_wavenumbers_cm-1": "200 262 342 464 523 663 732 919 955 1686 2135 2165", "structure_Å": "Si 6.44 4.50 1.52; Si 5.63 0.45 1.39; Si 9.39 6.43 1.48; Si -2.75 10.34 1.57; Si 9.05 1.30 2.82; Si 4.77 9.37 1.42; Si 1.79 7.28 1.55; Si 1.72 3.30 1.63; Si 11.81 1.00 1.39"}}, {"copies": 10, "per_nm²": 6.4, "each_further_copy_eV": {"rev-vdW-DF2": -0.06, "r²SCAN+rVV10": -0.1, "optB88-vdW": -0.12, "RPBE": 0.65, "range": "0.77 eV, 331% of their mean size (0.06 eV without RPBE)", "signs": "differ, but only by RPBE's"}, "mean_of_all_copies_eV": {"rev-vdW-DF2": -1.01, "r²SCAN+rVV10": -1.17, "optB88-vdW": -0.93, "RPBE": -0.4}, "in_rev-vdW-DF2": {"copies_by_their_bonds": {"H to 1 Si; Si to 1 Ir and 1 Si": 4, "H to 1 Ir; Si to 2 Ir": 3, "Si to 1 Si": 2, "Si to 1 Ir": 1}, "bonds_to_the_slab_Å": {"H–Ir": "1.71 to 1.74", "H–Si": "1.65 to 1.70", "Si–Ir": "2.33 to 2.48", "Si–Si": "2.37 to 2.61"}, "to_the_nearest_other_copy_Å": "3.13 to 3.88", "mean_bader_charge_e": 0.2, "work_function_eV": 4.53, "largest_move_of_a_slab_atom_Å": 0.37, "the_last_copy_is_bonded": "H to 1 Si; Si to 1 Ir and 1 Si", "the_last_copy's_wavenumbers_cm-1": "149 216 337 494 517 580 801 882 1196 1477 2080 2111", "structure_Å": "Si 1.22 9.97 2.76; Si 6.56 4.36 1.52; Si 9.49 6.45 1.39; Si -0.36 6.02 2.54; Si -2.76 10.34 1.50; Si 5.52 0.56 1.41; Si 2.68 7.30 1.31; Si 11.03 1.47 1.58; Si 5.70 9.54 1.86; Si 1.37 3.09 1.49"}}, {"copies": 12, "per_nm²": 7.6, "each_further_copy_eV": {"rev-vdW-DF2": -0.16, "r²SCAN+rVV10": -0.19, "optB88-vdW": 0.01, "RPBE": 0.53, "range": "0.72 eV, 324% of their mean size (0.20 eV without RPBE)", "signs": "differ, but only by RPBE's"}, "mean_of_all_copies_eV": {"rev-vdW-DF2": -0.87, "r²SCAN+rVV10": -1.01, "optB88-vdW": -0.77, "RPBE": -0.25}, "in_rev-vdW-DF2": {"copies_by_their_bonds": {"H to 1 Ir; Si to 2 Ir and 1 Si": 5, "Si to 1 Si": 4, "H to 1 Si; Si to 1 Ir and 1 Si": 1, "H to 1 Ir; H to 1 Si; Si to 2 Ir and 1 Si": 1, "H to 1 Ir; Si to 2 Ir": 1}, "bonds_to_the_slab_Å": {"H–Ir": "1.74 to 1.79", "H–Si": "1.71 to 1.77", "Si–Ir": "2.32 to 2.65", "Si–Si": "2.40 to 2.88"}, "to_the_nearest_other_copy_Å": "3.42 to 3.60", "mean_bader_charge_e": 0.24, "work_function_eV": 4.67, "largest_move_of_a_slab_atom_Å": 0.4, "the_last_copy_is_bonded": "Si to 1 Si", "the_last_copy's_wavenumbers_cm-1": "109 154 239 273 503 517 856 905 919 2109 2119 2137", "structure_Å": "Si 2.46 8.39 1.25; Si 2.33 4.14 1.42; Si 5.91 0.53 1.23; Si 5.56 7.05 2.74; Si 1.89 0.86 2.80; Si 6.27 10.29 1.37; Si 6.99 3.92 1.36; Si 9.21 0.65 2.80; Si -2.39 9.99 1.34; Si 9.65 6.47 1.31; Si -1.37 2.58 1.35; Si -0.26 6.60 2.80"}}, {"copies": 13, "per_nm²": 8.3, "each_further_copy_eV": {"rev-vdW-DF2": 0.76, "r²SCAN+rVV10": 0.69, "optB88-vdW": 0.73, "RPBE": 1.36, "range": "0.67 eV, 76% of their mean size (0.07 eV without RPBE)", "signs": "agree"}, "mean_of_all_copies_eV": {"rev-vdW-DF2": -0.74, "r²SCAN+rVV10": -0.88, "optB88-vdW": -0.66, "RPBE": -0.12}, "in_rev-vdW-DF2": {"copies_by_their_bonds": {"Si to 1 Si": 7, "H to 1 Ir; Si to 2 Ir and 1 Si": 3, "H to 1 Ir; Si to 2 Ir": 2, "H to 1 Ir; H to 1 Si; Si to 2 Ir and 1 Si": 1}, "bonds_to_the_slab_Å": {"H–Ir": "1.68 to 1.75", "H–Si": "1.68", "Si–Ir": "2.29 to 2.48", "Si–Si": "2.37 to 2.92"}, "to_the_nearest_other_copy_Å": "3.07 to 3.53", "mean_bader_charge_e": 0.24, "work_function_eV": 4.78, "largest_move_of_a_slab_atom_Å": 0.46, "the_last_copy_is_bonded": "Si to 1 Si", "the_last_copy's_wavenumbers_cm-1": "174 180 270 390 474 505 832 891 923 2137 2151 2156", "structure_Å": "Si 9.92 4.52 2.54; Si -2.50 9.48 1.28; Si 6.75 3.85 1.04; Si 5.77 6.64 2.65; Si 7.91 9.70 2.62; Si 0.85 3.45 1.24; Si 5.09 10.03 1.05; Si 9.51 0.74 2.65; Si 2.59 6.98 1.26; Si 5.60 0.48 1.24; Si 2.05 1.03 2.70; Si 1.26 10.04 2.74; Si -0.49 6.71 2.70"}}, {"copies": 14, "per_nm²": 8.9, "each_further_copy_eV": {"rev-vdW-DF2": 0.03, "r²SCAN+rVV10": -0.05, "optB88-vdW": 0.28, "RPBE": 1.08, "range": "1.13 eV, 314% of their mean size (0.33 eV without RPBE)", "signs": "differ"}, "mean_of_all_copies_eV": {"rev-vdW-DF2": -0.69, "r²SCAN+rVV10": -0.82, "optB88-vdW": -0.59, "RPBE": -0.04}, "in_rev-vdW-DF2": {"copies_by_their_bonds": {"Si to 1 Si": 7, "H to 1 Ir; Si to 2 Ir": 6, "H to 1 Ir; Si to 2 Ir and 1 Si": 1}, "bonds_to_the_slab_Å": {"H–Ir": "1.68 to 1.73", "Si–Ir": "2.31 to 2.51", "Si–Si": "2.39 to 2.83"}, "to_the_nearest_other_copy_Å": "3.10 to 3.52", "mean_bader_charge_e": 0.27, "work_function_eV": 4.78, "largest_move_of_a_slab_atom_Å": 0.43, "the_last_copy_is_bonded": "Si to 1 Si", "the_last_copy's_wavenumbers_cm-1": "156 174 249 274 499 528 857 893 917 2107 2141 2160", "structure_Å": "Si 1.09 9.69 2.67; Si 4.89 10.09 1.23; Si 4.15 3.30 2.80; Si 0.69 3.27 1.24; Si 7.32 4.08 1.13; Si -2.09 10.05 1.14; Si 7.85 9.40 2.68; Si 1.57 0.67 2.66; Si 5.76 0.79 1.29; Si 9.51 6.77 1.28; Si 10.19 3.05 2.55; Si 5.49 6.61 2.70; Si 2.54 6.95 1.20; Si -0.68 6.34 2.71"}}, {"copies": 16, "per_nm²": 10.2, "each_further_copy_eV": {"rev-vdW-DF2": 0.43, "r²SCAN+rVV10": 0.37, "optB88-vdW": 0.64, "RPBE": 1.34, "range": "0.97 eV, 140% of their mean size (0.27 eV without RPBE)", "signs": "agree"}, "mean_of_all_copies_eV": {"rev-vdW-DF2": -0.55, "r²SCAN+rVV10": -0.67, "optB88-vdW": -0.44, "RPBE": 0.14}, "in_rev-vdW-DF2": {"copies_by_their_bonds": {"Si to 1 Si": 8, "H to 1 Ir; Si to 2 Ir": 5, "H to 1 Ir; Si to 2 Ir and 1 Si": 3}, "bonds_to_the_slab_Å": {"H–Ir": "1.64 to 1.71", "Si–Ir": "2.29 to 2.51", "Si–Si": "2.40 to 2.86"}, "to_the_nearest_other_copy_Å": "3.03 to 3.36", "mean_bader_charge_e": 0.25, "work_function_eV": 4.6, "largest_move_of_a_slab_atom_Å": 0.46, "the_last_copy_is_bonded": "H to 1 Ir; Si to 2 Ir", "the_last_copy's_wavenumbers_cm-1": "220 262 377 538 588 601 760 970 1060 1674 2193 2231", "structure_Å": "Si 0.92 9.55 2.64; Si 10.28 3.54 2.65; Si 9.50 6.84 1.18; Si 2.90 6.76 1.24; Si -1.78 9.72 1.26; Si 7.84 9.28 2.68; Si 11.94 1.11 1.18; Si 7.60 3.77 1.22; Si 4.07 3.33 2.72; Si 1.71 0.62 2.69; Si 5.60 6.54 2.62; Si 8.71 0.35 2.69; Si 5.70 0.91 1.20; Si 4.83 9.82 1.18; Si -0.64 6.35 2.73; Si 1.01 3.91 1.20"}}], "denser_layers": "With 17 copies PET-MAD's relaxations left no such layer: a copy broke up (32 starts). DFT didn't try that count. So the last row is where the search ended, and a real layer may saturate before or after it.", "unevenness": "In rev-vdW-DF2 these counts lie above patches of a thinner and a denser layer: 13 (0.36 eV a cell). Either the copies gather into islands, or the cell or the search missed a lower arrangement.", "lower_structures": ["In rev-vdW-DF2, with 1 in the cell, a start in which a copy broke up ended 0.30 eV a cell lower, so that layer is at best metastable.", "In rev-vdW-DF2, with 9 in the cell, a start in which a copy broke up ended 0.18 eV a cell lower, so that layer is at best metastable.", "In rev-vdW-DF2, with 10 in the cell, a start in which a copy broke up ended 0.18 eV a cell lower, so that layer is at best metastable.", "In rev-vdW-DF2, with 13 in the cell, a start in which a copy broke up ended 2.04 eV a cell lower, so that layer is at best metastable."], "whether_the_methods_agree_on_further_copies": {"margin_eV": 0.05, "on_each_member's_sign": {"agree": 6, "disagree": 3, "too_close_to_tell": 1}, "on_each_pair's_order": {"agree": 38, "disagree": 2, "too_close_to_tell": 5}}, "run_times": ["a search for a fragment's layers with the learned potential PET-MAD (176 atoms): 5,743 s on 16 vCPUs (AMD EPYC).", "anneals by molecular dynamics, and relaxations with a learned potential, and not DFT, 10 runs (100 to 160 atoms): 86 to 129 s each on one shared H100.", "relaxations with a learned potential, and not DFT, 10 runs (100 to 160 atoms): 1 to 2 s each on one shared H100.", "rev-vdW-DF2 relaxation of a slab in our DFT code, 45 runs (96 to 160 atoms): 55 to 426 s each on 16 vCPUs (AMD EPYC, Intel Xeon).", "rev-vdW-DF2 single point on a slab in our DFT code, with a search for lower electronic states, 12 runs (96 to 160 atoms): 29 to 528 s each on 16 vCPUs (AMD EPYC, Intel Xeon).", "r²SCAN+rVV10 single point on a slab in our DFT code, with a search for lower electronic states, 11 runs (96 to 160 atoms): 116 to 254 s each on 16 vCPUs (AMD EPYC, Intel Xeon).", "optB88-vdW single point on a slab in our DFT code, with a search for lower electronic states, 11 runs (96 to 160 atoms): 31 to 77 s each on 16 vCPUs (AMD EPYC).", "RPBE single point on a slab in our DFT code, with a search for lower electronic states, 11 runs (96 to 160 atoms): 21 to 48 s each on 16 vCPUs (AMD EPYC).", "rev-vdW-DF2 force constants of an adsorbate by finite differences in our DFT code, 10 runs (100 to 160 atoms): 455 to 954 s each on 16 vCPUs (AMD EPYC, Intel Xeon)."]}